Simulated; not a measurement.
{"formula": "Nb6VMo5", "space_group": "Immm", "property": "magnetic ground state among collinear orders", "method": {"name": "r²SCAN", "program": "dft", "known_error": "On metals of V to Ni other than oxides and halides in our tests, it told rightly whether a magnet has a net moment or is an antiferromagnet in 82 of 96, made strong magnets' net moments 14% too large on average, and gave moments to 13 of 22 that have no magnetic order. Its competing phases and elements may have used any of our builds. Put on one zero, their energies agreed within 0.13 meV per atom in nine of ten, but about one magnetic run in fifty ended in another state."}, "notes": ["The moments are spins alone, and a site's is that within a sphere whose radius is about 0.4 of its atom's shortest bond.", "A label such as Nb1 counts that element's sites, in the structure's order.", "Plain r²SCAN's moments in the antiferromagnetic metals that we tested were about right where the measured ones are large, but 1 to 2 μB too high where those are about 2 μB or less. Plain r²SCAN also gives moments, small or large, to many metals that have no magnetic order."], "caution": "Some of these results are doubtful; see the notes after them.", "values": {"magnetic_order": "antiferromagnetic", "kind_of_order_is_decided_in_this_method": true, "net_moment_μB_per_formula_unit": 0.0, "site_moments_μB": {"Nb1": [0.07, -0.07], "Nb2": [0.03, -0.03, 0.0], "V": [1.49, -1.49]}, "list_of_orders": [{"order": "the ground state's order (spins opposed in none of the V–V pairs at 4.54 Å, all at 6.42 Å and half at 7.88 Å)", "energy_meV_per_magnetic_atom": -32}, {"order": "spins opposed in all of the V–V pairs at 4.54 Å, all at 6.42 Å and half at 7.88 Å", "energy_meV_per_magnetic_atom": -22}, {"order": "spins opposed in none of the V–V pairs at 4.54 Å, none at 6.42 Å and all at 7.88 Å", "energy_meV_per_magnetic_atom": -5.1}, {"order": "parallel spins", "energy_meV_per_magnetic_atom": 0}]}, "structure": {"cell": {"a": 4.545, "b": 6.422, "c": 13.662}, "sites": [["Nb", "4g", 0, 0.2516, 0], ["Nb", "8l", 0, 0.2492, 0.3325], ["V", "2b", 0, 0.5, 0.5], ["Mo", "2c", 0.5, 0.5, 0], ["Mo", "4i", 0, 0, 0.164], ["Mo", "4j", 0.5, 0, 0.3329]], "relaxed_in": "r²SCAN", "starting_structure": "a calculated one from the Alexandria database"}, "ground_state": {"method": "r²SCAN", "program": "dft", "energy_above_hull_meV_per_atom": 15}, "notes_on_the_results": {"notes": ["By their coarse meshes of k-points, the list's energies can be several meV off.", "Spins are parallel out to 4.55 Å, and opposed in all of the V–V pairs at 6.42 Å and in all at 7.87 Å. The spins form alternating (011) layers, 5.8 Å apart.", "This is the lowest state found from six collinear starts. The list's distances and energies, per V, are from rougher runs with fewer k-points, on the structure relaxed from parallel spins. With the two compared states relaxed and with the full k-points, this state lies 23 meV per V below parallel spins. The list leaves out further states, from +5.4 up.", "In its magnetic order, a distortion strains the crystal by up to 0.3%, which is averaged out in the structure that is given."]}}